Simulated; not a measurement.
{"material": "amorphous SiO₂/largely crystalline HfO₂ with an oxide layer of 75% Pr and 25% Gd", "family": "dipole layers between amorphous silica and largely crystalline hafnia", "design": {"dopant": "Pr", "codopant": "Gd", "share": 25}, "added_cations_1e14_per_cm2": {"Gd": 1.81, "Pr": 5.44}, "method": "Learned potentials made this structure. NEP89 quenched the two films, and PET-MAD relaxed them, and then, with every mass set to 25 u, melted the middle of the stack at 5000 K, held it at 3200 K for 4.5 ps, cooled it to 1400 K in 9 ps and then to 100 K, and relaxed it. r²SCAN in VASP at 420 eV (PAW, Γ point, dipole correction) then relaxed it for up to 12 steps, towards 0.12 eV/Å. Atoms tagged 0 stayed where the potentials put them, and those tagged 2 moved as one body. A threshold shift is the vacuum step of a blank, which is the same stack with a layer of HfO₂, less this stack's. The learned potential is poor for open 4f shells, so it melted Y in place of Gd, and only the DFT relaxation tells the two apart. There Gd is trivalent, with its 4f electrons held in the core, so their levels are left out of the gap. The learned potential is poor for open 4f shells, so it melted La in place of Pr, and only the DFT relaxation tells the two apart. There Pr is trivalent, with its 4f electrons held in the core, so their levels are left out of the gap. Our DFT code has no PAW file of Eu, Gd or Yb with 4f in the core, so VASP calculated these cells. The undoped ones are our DFT code's.", "check_against_measurements": "This method missed its check: for six elements, differences between mean shifts were 0.32 V off, where 0.25 was allowed and predicting no change gives 0.44. That supports a large change's direction, and not its size. The other quantities are unchecked. Measured with Gd alone, in other stacks: about −0.35 V from a cap of unknown dose, though +0.11 V without the gate's silicon overlayer (Caraveo-Frescas et al., Applied Physics Letters, 2012). No measured shift was compared for Pr.", "limits": "There is no silicon channel, gate metal or fixed charge, and the layer was put at the interface by hand. The potentials have no explicit long-range electrostatics. PET-MAD's energies favour large dipoles more than r²SCAN's do, so it probably exaggerates differences between layers. The slab's free faces can set its gap. The melt's height is fixed by an assumed volume for each oxide, which the added thickness mostly repeats.", "note": "This is one small glass. Its step scatters from glass to glass by 0.6 to 1.2 V, depending on the layer, so only the mean of many is a prediction. A state's shares are of its weight inside VASP's PAW spheres, and another division would give other shares.", "caution": "Some of these results are doubtful; see the notes after them.", "zero_of_the_shifts": "The blank only adds HfO₂ to HfO₂, which should shift nothing, yet its vacuum step lies 0.26 ± 0.05 V from that of the stack with no layer, for an unknown cause. So the zero of these shifts is unsure by about that much, and those from the blank were mostly more negative than the measured ones.", "threshold_shift_of_all_cells_V": {"mean": -0.551, "standard_error": 0.065, "cells": 128, "mean_from_the_stack_with_no_layer": -0.287}, "r2SCAN": {"vacuum_step_hafnia_less_silica_eV": -1.056, "slab_gap_eV": 4.505, "highest_filled_state_shares": {"O": 0.93, "Si": 0.0, "Hf": 0.05, "Pr": 0.01, "Gd": 0.01}, "lowest_empty_state_shares": {"O": 0.15, "Si": 0.0, "Hf": 0.84, "Pr": 0.01, "Gd": 0.0}, "threshold_shift_V": -0.588, "largest_force_left_eV_per_angstrom": 0.359, "dopants": {"Gd": {"effective_coordination_number": 5.21, "oxygen_bond_angstrom": 2.299, "share_of_its_oxygens_on_Si": 0.44, "share_of_its_oxygens_on_Hf": 0.33}, "Pr": {"effective_coordination_number": 4.99, "oxygen_bond_angstrom": 2.39, "share_of_its_oxygens_on_Si": 0.4, "share_of_its_oxygens_on_Hf": 0.52}}, "Si_O_Si_bridges": 43, "oxygens_on_one_Si": 10, "O_O_bonds": 0}, "structure_from_the_learned_potentials": {"cell_angstrom": [10.5, 10.5, 29.0], "elements": "O Si Si O O Si Si O O Si O O Si O O O O O Si O O O O O O O O O Si O O Si O O O Si Si O O O Si O O O Si O O Si O O Si Si Si O Si O O O O Si O O Si Si Si O Si Si O O O O O O Hf O Hf Hf O O O O Hf Hf O Hf O O O O O O Hf Hf O O Hf Hf O O Hf O O Hf Hf O O O O Hf Hf O O Hf O O Hf O O O O O Hf O O Hf O Hf O Hf O O O O Hf O O O Hf O O O O Hf Pr Pr O Pr Pr O Gd O Pr O O Gd Pr O O O O O O O", "tags": "01110100000101101000111101010101000000001111011110100011100101011101100111221122212122111222121122112212222111121121112212121211122222121122112111111111111111111111", "positions_angstrom": [[0.079, 10.281, 7.548], [8.34, 3.042, 11.208], [7.012, 5.656, 10.661], [0.986, 3.636, 9.728], [1.404, 2.57, 7.344], [6.852, 3.403, 8.932], [5.028, 10.358, 6.912], [2.867, 2.865, 5.234], [10.083, 4.404, 7.568], [9.795, 4.608, 5.956], [2.537, 8.238, 8.316], [8.287, 2.995, 9.588], [1.362, 2.436, 5.723], [9.262, 8.926, 11.499], [5.034, 0.439, 11.038], [9.0, 10.304, 5.389], [8.062, 6.874, 10.44], [5.268, 10.115, 8.491], [1.043, 3.939, 8.144], [8.203, 4.44, 5.605], [8.744, 9.054, 8.939], [5.672, 6.224, 11.369], [2.815, 0.067, 13.409], [0.915, 9.252, 9.98], [4.459, 1.349, 6.609], [8.209, 6.979, 16.222], [0.972, 0.906, 5.332], [4.434, 8.348, 10.307], [0.024, 10.211, 5.91], [1.853, 2.082, 11.679], [4.045, 9.175, 6.379], [5.646, 1.95, 11.264], [6.815, 3.069, 7.388], [0.403, 8.743, 5.389], [2.076, 5.134, 7.749], [9.358, 0.05, 8.6], [3.682, 5.298, 7.971], [0.218, 3.483, 5.196], [10.279, 6.094, 5.506], [7.656, 1.917, 5.269], [4.222, 6.785, 10.795], [9.888, 5.515, 14.602], [9.84, 2.932, 11.748], [0.44, 0.051, 12.422], [0.621, 7.326, 6.129], [3.854, 5.725, 9.584], [6.336, 2.027, 14.712], [5.335, 9.671, 10.051], [6.799, 9.224, 10.593], [2.228, 7.192, 5.919], [8.426, 5.557, 15.355], [4.264, 2.882, 6.08], [7.805, 0.562, 6.134], [8.265, 0.832, 7.679], [10.431, 10.002, 11.005], [5.728, 2.58, 9.754], [6.664, 5.0, 9.215], [6.435, 10.212, 6.13], [4.238, 3.925, 7.337], [0.898, 3.357, 11.327], [4.31, 6.599, 7.218], [0.99, 6.775, 10.228], [3.308, 7.849, 6.928], [1.673, 1.092, 12.95], [1.118, 7.852, 9.049], [9.748, 0.664, 10.048], [7.058, 3.302, 5.817], [8.181, 8.472, 10.335], [3.318, 6.976, 12.149], [5.545, 3.432, 5.2], [0.199, 7.421, 7.714], [1.089, 1.841, 14.278], [9.639, 7.264, 20.13], [6.992, 8.193, 18.415], [4.243, 3.733, 22.278], [0.361, 3.736, 23.753], [5.698, 9.029, 19.671], [5.387, 1.522, 16.406], [5.658, 5.488, 21.796], [3.129, 5.483, 21.99], [2.803, 0.232, 23.801], [1.893, 8.188, 14.745], [6.907, 1.982, 23.379], [0.636, 5.492, 19.736], [8.38, 5.483, 21.991], [6.908, 8.982, 23.379], [1.933, 1.867, 17.867], [8.53, 4.226, 16.361], [9.923, 5.442, 18.146], [8.052, 7.231, 23.803], [5.612, 3.736, 23.751], [5.656, 1.986, 21.793], [3.295, 3.659, 18.012], [1.658, 8.98, 23.38], [7.687, 4.507, 11.603], [9.739, 3.724, 20.138], [1.658, 5.482, 23.381], [4.244, 7.233, 22.28], [3.766, 0.337, 16.294], [9.571, 9.039, 18.084], [1.657, 1.982, 23.379], [0.362, 0.236, 23.752], [4.531, 1.874, 18.293], [9.495, 3.733, 22.279], [9.494, 7.234, 22.279], [0.361, 7.237, 23.755], [0.407, 1.987, 21.795], [2.009, 4.74, 16.832], [7.023, 0.188, 19.482], [8.684, 7.16, 18.263], [5.611, 5.352, 19.681], [3.13, 8.982, 21.991], [6.998, 3.635, 19.975], [8.388, 3.832, 18.475], [8.053, 0.232, 23.801], [1.596, 7.194, 19.31], [8.508, 0.444, 17.862], [4.447, 3.683, 20.096], [2.802, 7.23, 23.803], [3.129, 1.985, 21.99], [1.774, 3.854, 19.512], [8.379, 8.984, 21.991], [3.214, 0.181, 18.388], [2.804, 3.732, 23.804], [1.777, 0.23, 19.886], [9.493, 0.234, 22.278], [4.483, 0.199, 20.152], [5.971, 1.925, 19.723], [9.762, 0.336, 19.952], [4.243, 0.234, 22.278], [5.611, 0.237, 23.752], [0.409, 5.487, 21.796], [8.38, 1.984, 21.989], [5.611, 7.236, 23.754], [0.549, 9.072, 19.542], [0.408, 8.986, 21.795], [7.106, 5.395, 14.45], [4.456, 8.994, 18.089], [6.908, 5.482, 23.38], [5.658, 8.986, 21.796], [4.872, 7.202, 20.208], [7.32, 5.639, 18.608], [8.054, 3.732, 23.803], [0.624, 1.988, 19.577], [0.334, 3.614, 15.823], [1.24, 10.257, 15.64], [4.888, 2.867, 12.294], [5.311, 4.136, 14.151], [7.705, 0.32, 14.244], [4.306, 5.427, 18.147], [6.184, 8.299, 16.274], [4.45, 7.325, 15.498], [2.809, 7.114, 17.084], [9.397, 0.387, 15.956], [1.736, 9.341, 17.752], [3.891, 8.633, 13.79], [0.906, 6.688, 12.531], [6.873, 10.448, 16.591], [4.398, 3.31, 16.173], [7.115, 2.21, 17.854], [6.073, 9.271, 14.25], [7.302, 1.878, 11.781], [1.299, 4.584, 12.267], [9.736, 2.194, 18.033]]}, "structure_after_r2SCAN": {"cell_angstrom": [10.5, 10.5, 29.0], "elements": "O Si Si O O Si Si O O Si O O Si O O O O O Si O O O O O O O O O Si O O Si O O O Si Si O O O Si O O O Si O O Si O O Si Si Si O Si O O O O Si O O Si Si Si O Si Si O O O O O O Hf O Hf Hf O O O O Hf Hf O Hf O O O O O O Hf Hf O O Hf Hf O O Hf O O Hf Hf O O O O Hf Hf O O Hf O O Hf O O O O O Hf O O Hf O Hf O Hf O O O O Hf O O O Hf O O O O Hf Pr Pr O Pr Pr O Gd O Pr O O Gd Pr O O O O O O O", "tags": "01110100000101101000111101010101000000001111011110100011100101011101100111221122212122111222121122112212222111121121112212121211122222121122112111111111111111111111", "positions_angstrom": [[0.079, 10.281, 7.548], [8.448, 2.973, 11.142], [7.132, 5.608, 10.633], [0.987, 3.67, 9.722], [1.404, 2.57, 7.344], [6.936, 3.375, 8.916], [5.028, 10.358, 6.912], [2.867, 2.865, 5.234], [10.083, 4.404, 7.568], [9.795, 4.608, 5.956], [2.537, 8.238, 8.316], [8.395, 2.976, 9.524], [1.362, 2.436, 5.723], [9.173, 8.973, 11.503], [5.104, 0.378, 11.021], [9.0, 10.304, 5.389], [8.19, 6.815, 10.41], [5.268, 10.115, 8.491], [1.043, 3.939, 8.144], [8.203, 4.44, 5.605], [8.771, 9.04, 8.922], [5.791, 6.206, 11.296], [2.888, -0.224, 12.942], [0.883, 9.176, 9.98], [4.459, 1.349, 6.609], [8.74, 6.758, 15.673], [0.972, 0.906, 5.332], [4.426, 8.294, 10.318], [0.024, 10.211, 5.91], [1.878, 1.844, 11.352], [4.045, 9.175, 6.379], [5.729, 1.886, 11.178], [6.815, 3.069, 7.388], [0.403, 8.743, 5.389], [2.076, 5.134, 7.749], [9.358, 0.05, 8.6], [3.682, 5.298, 7.971], [0.218, 3.483, 5.196], [10.279, 6.094, 5.506], [7.656, 1.917, 5.269], [4.32, 6.687, 10.731], [10.06, 5.248, 13.999], [9.934, 2.874, 11.727], [0.406, -0.011, 12.403], [0.621, 7.326, 6.129], [3.93, 5.639, 9.553], [6.543, 1.794, 14.214], [5.332, 9.612, 10.023], [6.785, 9.098, 10.494], [2.228, 7.192, 5.919], [8.662, 5.338, 14.824], [4.264, 2.882, 6.08], [7.805, 0.562, 6.134], [8.265, 0.832, 7.679], [10.412, 9.948, 10.98], [5.822, 2.497, 9.673], [6.761, 4.97, 9.188], [6.435, 10.212, 6.13], [4.238, 3.925, 7.337], [1.012, 3.24, 11.278], [4.31, 6.599, 7.218], [1.025, 6.688, 10.185], [3.308, 7.849, 6.928], [1.82, 0.914, 12.669], [1.129, 7.796, 9.048], [9.765, 0.646, 10.046], [7.058, 3.302, 5.817], [8.196, 8.413, 10.291], [3.405, 6.749, 12.044], [5.545, 3.432, 5.2], [0.199, 7.421, 7.714], [1.446, 1.665, 14.048], [9.921, 6.86, 19.471], [7.245, 7.805, 17.756], [4.499, 3.339, 21.568], [0.617, 3.342, 23.043], [5.926, 8.63, 18.969], [5.574, 1.078, 15.767], [5.915, 5.094, 21.086], [3.385, 5.089, 21.28], [3.059, -0.162, 23.091], [1.991, 7.817, 14.346], [7.163, 1.588, 22.669], [0.899, 5.082, 19.04], [8.636, 5.089, 21.281], [7.164, 8.587, 22.669], [2.173, 1.468, 17.238], [8.681, 3.932, 15.701], [10.157, 5.041, 17.478], [8.308, 6.837, 23.092], [5.868, 3.342, 23.041], [5.912, 1.592, 21.083], [3.545, 3.279, 17.437], [1.914, 8.586, 22.67], [7.761, 4.42, 11.563], [9.971, 3.343, 19.448], [1.914, 5.088, 22.671], [4.5, 6.839, 21.57], [3.963, -0.119, 15.613], [9.811, 8.69, 17.482], [1.914, 1.588, 22.669], [0.618, -0.158, 23.042], [4.763, 1.44, 17.639], [9.751, 3.339, 21.569], [9.75, 6.84, 21.569], [0.617, 6.843, 23.045], [0.663, 1.592, 21.085], [2.238, 4.486, 16.371], [7.245, -0.198, 18.801], [8.95, 6.806, 17.679], [5.879, 4.973, 18.991], [3.386, 8.588, 21.281], [7.226, 3.262, 19.282], [8.613, 3.453, 17.812], [8.309, -0.163, 23.091], [1.849, 6.804, 18.709], [8.7, 0.064, 17.212], [4.694, 3.294, 19.386], [3.058, 6.836, 23.093], [3.385, 1.59, 21.28], [2.01, 3.427, 18.907], [8.635, 8.589, 21.281], [3.442, -0.211, 17.764], [3.06, 3.338, 23.094], [2.013, -0.15, 19.249], [9.749, -0.16, 21.568], [4.728, -0.193, 19.476], [6.212, 1.537, 19.037], [10.0, -0.025, 19.292], [4.499, -0.161, 21.568], [5.867, -0.157, 23.041], [0.665, 5.093, 21.086], [8.636, 1.59, 21.279], [5.867, 6.842, 23.044], [0.798, 8.695, 18.903], [0.664, 8.592, 21.085], [7.224, 5.538, 14.145], [4.648, 8.604, 17.458], [7.164, 5.088, 22.67], [5.914, 8.592, 21.086], [5.112, 6.806, 19.506], [7.578, 5.278, 17.931], [8.31, 3.338, 23.093], [0.849, 1.6, 18.901], [0.553, 3.416, 15.308], [1.343, 9.924, 15.166], [4.939, 2.854, 12.126], [5.466, 4.056, 13.946], [7.911, 0.051, 13.648], [4.618, 5.02, 17.452], [6.598, 7.726, 15.491], [4.683, 6.888, 14.916], [3.08, 6.794, 16.562], [9.56, -0.007, 15.325], [1.969, 8.945, 17.163], [4.095, 8.469, 13.43], [1.118, 6.47, 12.506], [7.055, 10.059, 15.956], [4.522, 2.884, 15.635], [7.353, 1.827, 17.203], [6.321, 8.915, 13.626], [7.401, 1.777, 11.634], [1.589, 4.278, 12.344], [9.965, 1.83, 17.343]]}, "notes_on_the_results": {"known_limit": "Where our DFT code holds a lanthanide's 4f shell in the core, it uses pslibrary's PAW files with an added f projector. That projector was set by agreement with VASP, so a repeat in VASP isn't wholly independent. "}, "run_times": ["melt and quench of 2 cells with the learned potential PET-MAD, 64 runs (164 atoms): 1,934 to 5,823 s each on 4 vCPUs (AMD EPYC, Intel Xeon).", "r²SCAN relaxation in VASP, 128 runs (164 atoms): 898 to 4,539 s each on 16 vCPUs (AMD EPYC, Intel Xeon).", "HSE06 single point in VASP, 4 runs (164 atoms): 1,324 to 2,390 s each on 16 vCPUs (AMD EPYC, Intel Xeon)."]}